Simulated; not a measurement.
{"material": "amorphous SiO₂/largely crystalline HfO₂ with an oxide layer of 50% Ge and 50% Tl", "family": "dipole layers between amorphous silica and largely crystalline hafnia", "design": {"dopant": "Tl", "codopant": "Ge", "share": 50}, "added_cations_1e14_per_cm2": {"Ge": 3.63, "Tl": 3.63}, "method": "Learned potentials made this structure. NEP89 quenched the two films, and PET-MAD relaxed them, and then, with every mass set to 25 u, melted the middle of the stack at 5000 K, held it at 3200 K for 4.5 ps, cooled it to 1400 K in 9 ps and then to 100 K, and relaxed it. r²SCAN at 500 eV (PAW, Γ point, dipole correction) then relaxed it for up to 12 steps, towards 0.12 eV/Å. Atoms tagged 0 stayed where the potentials put them, and those tagged 2 moved as one body. The undoped stacks' and crystalline oxides' values were calculated beforehand in the DFT code, with the same PAW files. A threshold shift is the vacuum step of a blank, which is the same stack with a layer of HfO₂, less this stack's.", "check_against_measurements": "This method missed its check: for six elements, differences between mean shifts were 0.32 V off, where 0.25 was allowed and predicting no change gives 0.44. That supports a large change's direction, and not its size. The other quantities are unchecked. No measured shift was compared for Ge. No measured shift was compared for Tl.", "limits": "There is no silicon channel, gate metal or fixed charge, and the layer was put at the interface by hand. The potentials have no explicit long-range electrostatics. PET-MAD's energies favour large dipoles more than r²SCAN's do, so it probably exaggerates differences between layers. The slab's free faces can set its gap. The melt's height is fixed by an assumed volume for each oxide, which the added thickness mostly repeats.", "note": "This is one small glass. Its step scatters from glass to glass by 0.6 to 1.2 V, depending on the layer, so only the mean of many is a prediction. A state's shares are as the DFT code divides it among the atoms, and another division would give other shares.", "zero_of_the_shifts": "The blank only adds HfO₂ to HfO₂, which should shift nothing, yet its vacuum step lies 0.26 ± 0.05 V from that of the stack with no layer, for an unknown cause. So the zero of these shifts is unsure by about that much, and those from the blank were mostly more negative than the measured ones.", "threshold_shift_of_all_cells_V": {"mean": -0.809, "standard_error": 0.084, "cells": 128, "mean_from_the_stack_with_no_layer": -0.544}, "r2SCAN": {"vacuum_step_hafnia_less_silica_eV": -1.936, "slab_gap_eV": 3.97, "highest_filled_state_shares": {"O": 0.94, "Si": 0.04, "Hf": 0.0, "Tl": 0.01, "Ge": 0.0}, "lowest_empty_state_shares": {"O": 0.41, "Si": 0.0, "Hf": 0.58, "Tl": 0.0, "Ge": 0.01}, "threshold_shift_V": 0.314, "largest_force_left_eV_per_angstrom": 0.27, "dopants": {"Ge": {"effective_coordination_number": 3.93, "oxygen_bond_angstrom": 1.754, "share_of_its_oxygens_on_Si": 0.33, "share_of_its_oxygens_on_Hf": 0.53}, "Tl": {"effective_coordination_number": 4.0, "oxygen_bond_angstrom": 2.784, "share_of_its_oxygens_on_Si": 0.31, "share_of_its_oxygens_on_Hf": 0.62}}, "Si_O_Si_bridges": 46, "oxygens_on_one_Si": 5, "O_O_bonds": 0}, "structure_from_the_learned_potentials": {"cell_angstrom": [10.5, 10.5, 29.0], "elements": "O Si O Si O O O Si Si Si Si O O O O O O O Si O O O O O O O O Si Si O O O Si Si Si Si O O O O O Si O Si Si O O Si O O O Si Si Si O O Si O O O O O O O O O O Si Si O O Si O O O O Hf O Hf O Hf O O O O O O O Hf O O O O Hf O Hf Hf Hf Hf Hf O O O O O O O O Hf Hf O O O O O O O O Hf Hf O O Hf O Hf O O Hf O Hf O Hf O O Hf O Hf O Hf Hf O Hf O O Tl O O Ge O O Ge Ge Tl O Ge O O Tl Tl O O O", "tags": "111000110111011110001100110111010010110011110001111000000001000001000001122112111111121221121221221122221211112111222112122222222112112122121122111111111111111111", "positions_angstrom": [[8.422, 4.729, 11.77], [3.174, 1.893, 12.089], [5.563, 4.39, 11.479], [8.991, 2.382, 6.301], [5.299, 9.043, 7.2], [9.316, 6.219, 5.215], [2.378, 0.578, 12.629], [7.718, 10.17, 11.068], [4.609, 7.704, 7.783], [1.962, 4.439, 11.387], [6.212, 1.708, 12.784], [1.864, 10.27, 10.166], [9.418, 9.768, 7.563], [8.974, 9.606, 11.942], [6.977, 2.73, 9.91], [0.536, 4.968, 11.851], [4.234, 5.347, 9.451], [3.86, 3.095, 8.088], [1.38, 1.75, 6.66], [6.755, 5.609, 5.208], [2.231, 3.17, 12.38], [4.424, 7.929, 9.348], [10.026, 8.776, 5.214], [5.055, 3.831, 5.949], [10.275, 4.437, 18.032], [8.459, 0.623, 9.967], [8.08, 2.36, 7.655], [4.587, 5.564, 11.03], [9.671, 5.606, 11.288], [6.782, 8.921, 10.565], [10.437, 7.407, 7.413], [7.164, 2.931, 12.434], [5.292, 5.45, 5.881], [2.692, 6.386, 6.232], [2.67, 0.897, 9.333], [8.342, 5.941, 8.841], [7.182, 5.257, 9.736], [9.738, 5.67, 9.664], [0.071, 2.704, 6.574], [8.96, 0.892, 5.597], [2.008, 4.144, 9.782], [2.305, 9.775, 11.645], [9.597, 7.099, 11.917], [10.116, 8.55, 11.456], [9.948, 10.167, 6.064], [8.339, 5.241, 7.4], [8.464, 3.611, 5.382], [7.543, 1.558, 8.967], [3.836, 9.211, 11.699], [1.09, 8.812, 12.132], [6.547, 1.152, 14.254], [4.161, 2.634, 6.566], [5.199, 0.071, 7.715], [8.218, 5.172, 5.781], [0.951, 0.298, 6.062], [2.693, 2.35, 5.895], [10.4, 7.28, 5.782], [2.547, 5.174, 7.325], [3.906, 0.121, 8.694], [10.283, 8.632, 9.845], [8.208, 7.57, 8.682], [5.4, 6.366, 7.248], [3.919, 6.022, 5.198], [6.625, 0.3, 8.423], [1.715, 1.569, 8.224], [3.308, 1.854, 10.475], [4.995, 1.237, 6.589], [9.597, 8.398, 8.412], [3.162, 4.442, 8.653], [3.12, 7.67, 7.126], [1.366, 6.71, 5.38], [7.097, 4.015, 10.976], [2.393, 4.516, 18.119], [1.787, 9.709, 23.798], [1.788, 6.211, 23.802], [0.045, 2.796, 20.082], [3.882, 4.506, 19.669], [1.785, 2.709, 23.798], [6.396, 9.864, 18.277], [0.116, 6.159, 20.073], [3.854, 0.994, 19.746], [2.846, 6.28, 19.891], [6.148, 2.576, 16.417], [5.349, 6.215, 20.137], [3.874, 1.065, 15.336], [4.192, 4.462, 21.789], [7.702, 4.306, 18.183], [9.441, 4.467, 21.787], [2.937, 7.96, 23.374], [5.307, 9.714, 20.102], [0.09, 8.045, 18.228], [9.445, 7.959, 21.789], [2.781, 9.705, 19.8], [2.934, 0.96, 23.371], [6.712, 0.962, 21.985], [1.377, 6.314, 18.393], [0.351, 9.709, 22.269], [5.602, 6.211, 22.273], [4.045, 7.945, 19.621], [9.294, 7.889, 19.731], [9.438, 0.966, 21.786], [1.467, 4.462, 21.984], [9.478, 9.713, 23.737], [9.476, 2.714, 23.738], [8.036, 6.256, 19.855], [9.48, 6.211, 23.744], [0.033, 9.71, 20.158], [5.144, 0.986, 18.256], [1.296, 9.686, 18.402], [9.077, 4.362, 19.723], [6.716, 4.463, 21.983], [8.022, 2.629, 19.991], [2.563, 1.066, 18.046], [5.61, 7.895, 18.181], [4.188, 0.961, 21.788], [7.039, 6.211, 23.801], [4.229, 9.712, 23.746], [2.645, 7.935, 17.99], [6.494, 2.702, 18.437], [8.183, 0.962, 23.37], [2.728, 2.733, 19.873], [4.229, 6.209, 23.742], [8.188, 7.96, 23.372], [1.472, 7.961, 21.982], [2.934, 4.459, 23.372], [7.035, 2.713, 23.799], [6.719, 7.96, 21.984], [5.598, 2.712, 22.272], [7.038, 9.71, 23.799], [9.114, 0.886, 19.625], [1.447, 2.498, 16.228], [5.6, 9.71, 22.273], [0.048, 0.954, 18.235], [8.064, 9.433, 19.428], [0.349, 2.712, 22.269], [5.213, 4.569, 18.164], [8.186, 4.462, 23.372], [1.463, 0.96, 21.982], [1.263, 2.792, 18.415], [0.351, 6.212, 22.273], [5.262, 2.745, 20.128], [6.625, 6.066, 18.404], [4.194, 7.967, 21.791], [4.225, 2.711, 23.741], [2.428, 4.558, 15.158], [3.13, 5.495, 11.773], [1.588, 9.987, 16.265], [5.624, 1.066, 15.736], [7.703, 1.009, 18.129], [4.621, 2.033, 12.743], [2.399, 1.032, 16.236], [9.546, 5.481, 16.583], [2.945, 8.171, 15.326], [8.278, 6.601, 17.151], [5.146, 8.412, 10.836], [9.092, 4.442, 15.31], [0.685, 6.171, 16.398], [6.932, 4.946, 14.277], [9.108, 1.957, 15.371], [6.04, 9.974, 16.308], [6.554, 0.466, 11.826], [5.294, 6.888, 11.638]]}, "structure_after_r2SCAN": {"cell_angstrom": [10.5, 10.5, 29.0], "elements": "O Si O Si O O O Si Si Si Si O O O O O O O Si O O O O O O O O Si Si O O O Si Si Si Si O O O O O Si O Si Si O O Si O O O Si Si Si O O Si O O O O O O O O O O Si Si O O Si O O O O Hf O Hf O Hf O O O O O O O Hf O O O O Hf O Hf Hf Hf Hf Hf O O O O O O O O Hf Hf O O O O O O O O Hf Hf O O Hf O Hf O O Hf O Hf O Hf O O Hf O Hf O Hf Hf O Hf O O Tl O O Ge O O Ge Ge Tl O Ge O O Tl Tl O O O", "tags": "111000110111011110001100110111010010110011110001111000000001000001000001122112111111121221121221221122221211112111222112122222222112112122121122111111111111111111", "positions_angstrom": [[8.413, 4.738, 11.754], [3.232, 1.879, 12.105], [5.533, 4.42, 11.498], [8.991, 2.382, 6.301], [5.299, 9.043, 7.2], [9.316, 6.219, 5.215], [2.364, 0.602, 12.636], [7.742, 10.234, 11.249], [4.609, 7.704, 7.783], [2.003, 4.434, 11.392], [6.28, 1.777, 13.0], [1.854, 10.294, 10.178], [9.418, 9.768, 7.563], [9.036, 9.545, 11.941], [6.872, 2.766, 9.862], [0.53, 4.865, 11.838], [4.24, 5.356, 9.437], [3.86, 3.095, 8.088], [1.38, 1.75, 6.66], [6.755, 5.609, 5.208], [2.366, 3.208, 12.399], [4.437, 7.945, 9.35], [10.026, 8.776, 5.214], [5.055, 3.831, 5.949], [10.309, 5.028, 18.548], [8.362, 0.723, 10.108], [8.08, 2.36, 7.655], [4.579, 5.6, 11.016], [9.694, 5.561, 11.261], [6.69, 9.143, 10.634], [10.437, 7.407, 7.413], [7.154, 2.942, 12.369], [5.292, 5.45, 5.881], [2.692, 6.386, 6.232], [2.676, 0.904, 9.339], [8.342, 5.941, 8.841], [7.174, 5.274, 9.738], [9.745, 5.642, 9.643], [0.071, 2.704, 6.574], [8.96, 0.892, 5.597], [2.027, 4.125, 9.79], [2.298, 9.799, 11.656], [9.674, 7.048, 11.907], [10.166, 8.509, 11.438], [9.948, 10.167, 6.064], [8.339, 5.241, 7.4], [8.464, 3.611, 5.382], [7.502, 1.577, 8.981], [3.831, 9.248, 11.708], [1.124, 8.789, 12.122], [6.535, 1.788, 14.603], [4.161, 2.634, 6.566], [5.199, 0.071, 7.715], [8.218, 5.172, 5.781], [0.951, 0.298, 6.062], [2.693, 2.35, 5.895], [10.4, 7.28, 5.782], [2.547, 5.174, 7.325], [3.906, 0.121, 8.694], [10.314, 8.604, 9.83], [8.208, 7.57, 8.682], [5.4, 6.366, 7.248], [3.919, 6.022, 5.198], [6.625, 0.3, 8.423], [1.715, 1.569, 8.224], [3.346, 1.838, 10.487], [4.995, 1.237, 6.589], [9.597, 8.398, 8.412], [3.162, 4.442, 8.653], [3.12, 7.67, 7.126], [1.366, 6.71, 5.38], [7.054, 4.019, 10.962], [2.454, 5.163, 18.688], [1.856, 10.35, 24.324], [1.857, 6.852, 24.328], [0.115, 3.423, 20.603], [3.947, 5.149, 20.193], [1.854, 3.349, 24.324], [6.475, 10.508, 18.789], [0.201, 6.799, 20.58], [3.938, 1.658, 20.266], [2.926, 6.934, 20.419], [6.343, 3.149, 16.89], [5.434, 6.859, 20.651], [3.953, 1.796, 15.803], [4.261, 5.102, 22.315], [7.772, 4.935, 18.719], [9.51, 5.107, 22.313], [3.006, 8.6, 23.9], [5.404, 10.35, 20.616], [0.173, 8.705, 18.74], [9.514, 8.6, 22.315], [2.872, 10.362, 20.29], [3.003, 1.6, 23.897], [6.782, 1.602, 22.511], [1.456, 6.963, 18.875], [0.42, 10.35, 22.795], [5.671, 6.851, 22.799], [4.127, 8.58, 20.145], [9.401, 8.542, 20.264], [9.507, 1.606, 22.312], [1.536, 5.102, 22.51], [9.547, 10.354, 24.263], [9.545, 3.354, 24.264], [8.128, 6.922, 20.309], [9.549, 6.852, 24.27], [0.119, 10.353, 20.683], [5.242, 1.629, 18.781], [1.408, 10.319, 18.871], [9.143, 4.992, 20.249], [6.786, 5.103, 22.509], [8.091, 3.246, 20.5], [2.673, 1.773, 18.558], [5.672, 8.54, 18.664], [4.257, 1.601, 22.314], [7.108, 6.851, 24.327], [4.298, 10.352, 24.272], [2.751, 8.565, 18.507], [6.575, 3.328, 18.946], [8.252, 1.602, 23.896], [2.797, 3.376, 20.427], [4.298, 6.849, 24.268], [8.257, 8.601, 23.899], [1.541, 8.601, 22.508], [3.003, 5.099, 23.898], [7.104, 3.354, 24.326], [6.788, 8.6, 22.51], [5.667, 3.353, 22.798], [7.107, 10.35, 24.325], [9.215, 1.514, 20.144], [1.47, 3.13, 16.748], [5.669, 10.35, 22.799], [0.132, 1.574, 18.74], [8.144, 10.054, 19.926], [0.418, 3.352, 22.795], [5.289, 5.181, 18.687], [8.255, 5.102, 23.898], [1.532, 1.601, 22.508], [1.35, 3.452, 18.93], [0.42, 6.852, 22.799], [5.342, 3.382, 20.653], [6.691, 6.694, 18.889], [4.263, 8.607, 22.317], [4.294, 3.351, 24.267], [1.417, 5.134, 14.996], [3.105, 5.575, 11.731], [1.804, 10.626, 16.8], [5.707, 1.723, 16.142], [7.806, 1.626, 18.634], [4.678, 1.874, 12.779], [2.499, 1.723, 16.749], [9.578, 6.049, 17.089], [3.657, 8.962, 16.062], [8.269, 7.148, 17.544], [5.124, 8.455, 10.842], [9.343, 4.962, 15.776], [0.688, 6.788, 16.94], [7.182, 4.988, 14.22], [9.206, 2.382, 16.131], [6.056, 10.632, 16.792], [6.854, 0.378, 12.433], [5.325, 6.918, 11.603]]}, "run_times": ["melt and quench of 2 cells with the learned potential PET-MAD, 64 runs (162 atoms): 2,270 to 5,699 s each on 4 vCPUs (AMD EPYC, Intel Xeon).", "r²SCAN relaxation, 128 runs (162 atoms): 89 to 699 s each on 16 vCPUs (AMD EPYC, Intel Xeon).", "HSE06 single point, 4 runs (162 atoms): 408 to 1,136 s each on 16 vCPUs (AMD EPYC, Intel Xeon)."]}